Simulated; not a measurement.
{"formula": "TiTaGeC", "space_group": "P-6m2", "property": "electric field gradients and quadrupole couplings", "method": {"name": "r²SCAN", "program": "dft", "known_error": "In our tests on 74 crystals, 83 quadrupole couplings of various elements lay typically 10% from the measured ones, and within 25% four times in five, though small ones can be far off."}, "notes": ["The gradients are for atoms at rest. Vzz is the tensor's principal value of largest size. A coupling is the size of eQVzz/h, for the isotope's tabulated quadrupole moment Q (Stone, IAEA, INDC(NDS)-0833, 2021). A site's number counts its element's sites in the structure's order.", "Spin–orbit coupling is left out, which can move the gradients at and beside Ta. In our tests it moved some heavy elements' by next to nothing, and Bi's in Bi₂Se₃ by over half."], "caution": "Some of these results are doubtful; see the notes after them.", "structure": {"cell": {"a": 3.125, "c": 12.935}, "sites": [["Ti", "2g", 0, 0, 0.3423], ["Ta", "2h", "1/3", "2/3", 0.159], ["Ge", "1a", 0, 0, 0], ["Ge", "1d", "1/3", "2/3", 0.5], ["C", "2i", "2/3", "1/3", 0.2547]], "relaxed_in": "r²SCAN", "starting_structure": "a calculated one from the Open Quantum Materials Database"}, "values": {"sites": {"Ti": {"Vzz_1e21_V_per_m2": 0.86, "asymmetry": 0.0, "Vzz_axis": "along c", "isotope": "49Ti", "quadrupole_coupling_size_MHz": 5.16, "highest_NQR_line_MHz": 1.11}, "Ta": {"Vzz_1e21_V_per_m2": 4.82, "asymmetry": 0.0, "isotope": "181Ta", "quadrupole_coupling_size_MHz": 369, "highest_NQR_line_MHz": 79.1}, "Ge1": {"Vzz_1e21_V_per_m2": -14.6, "asymmetry": 0.0, "isotope": "73Ge", "quadrupole_coupling_size_MHz": 69.0, "highest_NQR_line_MHz": 11.5}, "Ge2": {"Vzz_1e21_V_per_m2": -20.1, "asymmetry": 0.0, "isotope": "73Ge", "quadrupole_coupling_size_MHz": 95.0, "highest_NQR_line_MHz": 15.8}, "C": {"Vzz_1e21_V_per_m2": 0.14, "asymmetry": 0.0}}}, "ground_state": {"method": "r²SCAN", "program": "dft", "energy_above_hull_meV_per_atom": 10, "magnetic_order": "none"}, "notes_on_the_results": {"notes": ["At Ta, Ge1, Ge2 and C, a coarser mesh of k-points may change the gradient by up to a quarter, or by 0.04 × 10²¹ V/m² where it is small."]}, "run_times": {"this_property": ["r²SCAN single point with electric field gradients (8 atoms, 4,732 k-points): 12 s on 16 vCPUs (AMD EPYC).", "r²SCAN single point with electric field gradients (8 atoms, 2,000 k-points): 23 s on 4 vCPUs (AMD EPYC).", "Together these used 4.7 vCPU-minutes."]}}